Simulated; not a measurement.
{"formula": "Ba2PdH4", "space_group": "Pnma", "property": "band gap", "method": {"name": "HSE06, without phonons or spin–orbit coupling, but for the values that name the coupling", "program": "dft", "known_error": "In our tests on nine compounds of Pd, Pt or Ir without moments, none an oxide, fluoride or chloride, HSE06 missed the measured gap by 0.3 eV on average, either way."}, "notes": ["HSE06's band edges were sought on its k-mesh, at points where the ground state's bands lie at or near their edges, and where its own levels pointed to a narrower gap. So a place that symmetry doesn't fix is usually taken from those bands, and is only rough.", "Coordinates of k are in the reciprocal axes of the conventional cell."], "values": {"band_gap_eV": 2.35, "gap_type": "indirect", "valence_top_at": "near k = (0, 0.13, 0.5)", "conduction_bottom_at": "zone-boundary point k = (0, 0.5, 0.5)", "least_direct_gap_eV": 2.46, "least_direct_gap_at": "zone-boundary point k = (0, 0.5, 0.5)", "band_gap_with_spin_orbit_eV": 2.33}, "structure": {"cell": {"a": 8.052, "b": 5.775, "c": 10.183}, "sites": [["Ba", "4c", 0.0131, 0.25, 0.1668], ["Ba", "4c", 0.3539, 0.25, 0.9034], ["Pd", "4c", 0.259, 0.25, 0.5804], ["H", "4c", 0.1715, 0.25, 0.4196], ["H", "4c", 0.4764, 0.25, 0.6112], ["H", "8d", 0.1787, 0.5048, 0.6561]], "relaxed_in": "r²SCAN", "starting_structure": "a calculated one from the Materials Project"}, "ground_state": {"method": "r²SCAN", "program": "dft", "energy_above_hull_meV_per_atom": 0, "band_gap_eV": 1.87, "magnetic_order": "none"}, "notes_on_the_results": {"notes": ["The gap with spin–orbit coupling is HSE06's, less the 0.02 eV that the coupling takes from the gap in r²SCAN on this structure."]}, "run_times": {"this_property": ["HSE06 single point with band energies (28 atoms, 24 k-points, bands at 7 k-points): 55 s on 16 vCPUs (AMD EPYC).", "r²SCAN+SOC single point with band energies (28 atoms, 24 k-points, with a search for the band edges over many further k-points): 25 s on 16 vCPUs (AMD EPYC).", "Together these used 21 vCPU-minutes.", "Of these, the runs added for a study of the band edges with spin–orbit coupling (methods run: r²SCAN+SOC) used 6.7 vCPU-minutes.", "A calculation may also rest on runs that weren't added for it."]}}